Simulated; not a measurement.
{"formula": "BaSr2Np3N8", "space_group": "R3m", "property": "Mössbauer parameters", "of": {"nucleus": "237Np"}, "method": {"name": "r²SCAN", "program": "dft", "known_error": "In our tests its isomer shifts missed 6 measured ones by 6 mm/s on average, of a range of 92."}, "notes": ["The parameters are for atoms at rest. They are calculated with harder PAW data than usual. Velocities are for the γ ray of 59.54 keV. The coupling is eQVzz, for the ground level's tabulated quadrupole moment Q of +3886 mb (Stone, IAEA, INDC(NDS)-0833, 2021).", "The isomer shift is against NpAl₂, from the density at the nucleus by a straight line that is fitted to the measured shifts of 6 sites. So few sites, of which only one is in a metal, make the known error itself unsure. The one of Np(VI) was missed by 16 mm/s when it was left out of the fit. We haven't compared this nucleus's calculated couplings with measured ones.", "Spin–orbit coupling is left out, which can move the gradients at and beside Np. In our tests it moved some heavy elements' by next to nothing, and Bi's in Bi₂Se₃ by over half.", "The gradients are those of the magnetic state, whose order, uneven filling of the orbitals or slight distortion can give a site a gradient or an asymmetry that the structure's symmetry forbids.", "The remaining notes are on the crystal's structure and ground state.", "A partly filled 5f shell has several states in r²SCAN, and a calculation can end in one that is up to 0.1 eV per atom above the lowest, with another gap and another ranking of the magnetic orders.", "The ground state's moments on neptunium are the spins alone, without the orbital moments that spin–orbit coupling brings. The real moments on neptunium, and their order, may be quite different, or they may vanish.", "r²SCAN puts the filled 5f levels of neptunium too high and the empty ones too low, so the real gap may be much wider than r²SCAN's.", "With spin–orbit coupling a gap in r²SCAN is usually too narrow, so it needn't be nearer the real one than the gap without.", "r²SCAN can choose the wrong magnetic order, or give one to a crystal that really has none."], "caution": "The crystal's structure or ground state is in some doubt; see the notes after the results.", "structure": {"cell": {"a": 6.977, "c": 17.875}, "sites": [["Ba", "3a", 0, 0, 0], ["Sr", "3a", 0, 0, 0.2306], ["Sr", "3a", 0, 0, 0.6175], ["Np", "9b", 0.167, 0.833, 0.4513], ["N", "3a", 0, 0, 0.3899], ["N", "3a", 0, 0, 0.8435], ["N", "9b", 0.138, 0.862, 0.7267], ["N", "9b", 0.1918, 0.8082, 0.1763]], "relaxed_in": "r²SCAN", "starting_structure": "a calculated one from the Alexandria database"}, "values": {"sites": {"Np": {"isomer_shift_mm_per_s": -45, "quadrupole_coupling_mm_per_s": null}}}, "ground_state": {"method": "r²SCAN", "program": "dft", "energy_above_hull_meV_per_atom": 22, "magnetic_order": "ferrimagnetic", "kind_of_order_is_decided_in_this_method": false}, "notes_on_the_results": {"notes": ["At Np the calculation gives a quadrupole coupling eQVzz of −141.07 mm/s, from Vzz = −72.1 and η = 0.80 to 0.82, with Vzz in 10²¹ V/m².", "No quadrupole coupling is given as a value, since the f shell may be partly filled, and this calculation can't be relied on for which of its orbitals are filled.", "No hyperfine field is given, since at Np it usually comes mostly from the 5f electrons' orbital moment, which needs spin–orbit coupling.", "The remaining notes are on the crystal's structure and ground state.", "The magnetic order is undecided, since the lowest states are too close to rank with confidence."]}, "run_times": {"this_property": ["r²SCAN single point with electric field gradients (14 atoms, 196 k-points, spin-polarised, 800 eV cutoff): 2.8 min on 16 vCPUs (Intel Xeon)."]}}